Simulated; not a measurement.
{"material": "amorphous SiO₂/largely crystalline HfO₂ with an oxide layer of V, at 3.6×10¹⁴ cations/cm²", "family": "thinner and thicker dipole layers between amorphous silica and largely crystalline hafnia", "design": {"dopant": "V", "codopant": null, "share": 50, "cations": 4}, "added_cations_1e14_per_cm2": {"V": 3.63}, "method": "Learned potentials made this structure. NEP89 quenched the two films, and PET-MAD relaxed them, and then, with every mass set to 25 u, melted the middle of the stack at 5000 K, held it at 3200 K for 4.5 ps, cooled it to 1400 K in 9 ps and then to 100 K, and relaxed it. r²SCAN at 500 eV (PAW, Γ point, dipole correction) then relaxed it for up to 12 steps, towards 0.12 eV/Å. Atoms tagged 0 stayed where the potentials put them, and those tagged 2 moved as one body. The undoped stacks' and crystalline oxides' values were calculated beforehand in the DFT code, with the same PAW files. A threshold shift is the vacuum step of a blank, which is the same stack with a layer of HfO₂, less this stack's. The blank's layer has as many cations as this one. What HSE06 adds to the blank is taken from a blank with eight. No cell was tested for whether bonds still join the silica to the hafnia.", "check_against_measurements": "At this dose the method failed its check. With La, Al and Y, mean shifts from the blank were 0.165 V off, where predicting no shift gives 0.166, though the three came out in the measured order. From the stack with no layer, which wasn't the check's zero, they were 0.05 V off. The measured values were interpolated or scaled from other doses, and the other elements and quantities are unchecked at this one. No measured shift was compared for V.", "limits": "There is no silicon channel, gate metal or fixed charge, and the layer was put at the interface by hand. The potentials have no explicit long-range electrostatics. PET-MAD's energies favour large dipoles more than r²SCAN's do, so it probably exaggerates differences between layers. The slab's free faces can set its gap. The melt's height is fixed by an assumed volume for each oxide, which the added thickness mostly repeats.", "note": "This is one small glass. Its step scatters from glass to glass by 0.6 to 1.2 V, depending on the layer, so only the mean of many is a prediction. A state's shares are as the DFT code divides it among the atoms, and another division would give other shares.", "zero_of_the_shifts": "The blank only adds HfO₂ to HfO₂, which should shift nothing, yet its vacuum step lies 0.21 ± 0.05 V from that of the stack with no layer, for an unknown cause. So the zero of these shifts is unsure by about that much, and those from the blank were mostly more negative than the measured ones. This layer's mean shift is negative from the blank and positive from the stack with no layer, so the calculation doesn't show which way it moves a threshold.", "threshold_shift_of_all_cells_V": {"mean": -0.183, "standard_error": 0.064, "cells": 127, "mean_from_the_stack_with_no_layer": 0.032}, "r2SCAN": {"vacuum_step_hafnia_less_silica_eV": -2.142, "slab_gap_eV": 2.591, "highest_filled_state_shares": {"O": 0.96, "Si": 0.0, "Hf": 0.02, "V": 0.01}, "lowest_empty_state_shares": {"O": 0.26, "Si": 0.0, "Hf": 0.03, "V": 0.71}, "threshold_shift_V": -0.174, "largest_force_left_eV_per_angstrom": 1.182, "dopants": {"V": {"effective_coordination_number": 3.66, "oxygen_bond_angstrom": 1.697, "share_of_its_oxygens_on_Si": 0.4, "share_of_its_oxygens_on_Hf": 0.47}}, "Si_O_Si_bridges": 44, "oxygens_on_one_Si": 8, "O_O_bonds": 0}, "structure_from_the_learned_potentials": {"cell_angstrom": [10.5, 10.5, 28.0], "elements": "O O Si O Si O O O O O Si Si O O O O O O O Si O O Si O O O O O Si O O O O Si O Si O Si O O Si O O O Si O O O Si O Si Si Si Si Si O O O O O O O O O Si Si Si Si O Si O Si Hf O O O Hf Hf O O O O O O Hf Hf O O O O O O O O O O O O O O O Hf Hf O O Hf Hf O O Hf Hf O O O Hf O O Hf Hf Hf O Hf O O O O O Hf O O Hf Hf O Hf O O O O Hf Hf O O Hf Hf O O O O V V O O V O O V O O", "tags": "00010011011110000011101100110101000001010110010010111111110011111000000011221221212122212111122122222211211112222122112211212112221121111212111211111111111111", "positions_angstrom": [[3.497, 2.172, 6.204], [4.709, 10.22, 8.531], [0.591, 2.062, 8.566], [7.435, 2.583, 9.182], [2.102, 1.363, 6.214], [1.678, 7.81, 5.106], [0.859, 2.109, 10.173], [2.924, 3.546, 11.039], [9.574, 1.588, 8.222], [8.67, 0.726, 10.535], [6.828, 3.982, 9.669], [9.09, 5.458, 11.396], [5.532, 3.853, 10.625], [1.025, 2.388, 5.548], [9.637, 4.157, 6.297], [4.038, 8.484, 5.758], [7.383, 0.137, 8.173], [5.687, 0.768, 6.364], [4.713, 8.398, 10.484], [4.187, 4.54, 11.216], [10.074, 6.087, 10.273], [10.448, 8.305, 8.839], [4.571, 1.017, 9.493], [7.925, 4.714, 10.592], [1.365, 6.654, 7.486], [8.922, 6.267, 7.917], [8.144, 7.85, 10.052], [2.29, 7.805, 9.765], [2.509, 8.99, 5.864], [8.774, 9.319, 12.236], [2.26, 10.498, 5.339], [3.152, 1.046, 10.207], [4.19, 7.248, 8.134], [8.236, 1.189, 9.041], [9.948, 6.637, 5.571], [6.011, 10.142, 7.505], [7.526, 5.428, 5.877], [3.828, 7.311, 9.7], [5.747, 3.474, 6.278], [4.816, 10.094, 12.627], [4.978, 2.168, 6.818], [8.545, 6.673, 12.322], [8.854, 5.769, 15.16], [4.911, 2.234, 8.461], [9.001, 5.64, 6.425], [6.464, 8.11, 12.263], [5.216, 6.1, 6.238], [1.629, 1.094, 7.762], [9.904, 1.542, 14.642], [0.963, 3.523, 7.926], [4.933, 8.587, 12.075], [9.376, 7.139, 9.215], [5.626, 0.953, 12.28], [2.233, 2.079, 11.07], [7.963, 8.035, 11.69], [3.939, 5.842, 10.296], [4.357, 5.05, 12.742], [7.979, 2.36, 18.792], [6.573, 4.87, 8.331], [2.074, 9.091, 7.416], [7.167, 0.895, 12.735], [5.69, 1.026, 10.657], [9.697, 1.165, 13.067], [4.832, 2.15, 13.028], [8.6, 0.429, 12.128], [6.244, 4.941, 6.724], [4.938, 7.596, 6.766], [1.471, 7.997, 8.412], [6.199, 8.6, 7.038], [1.042, 6.544, 5.887], [1.518, 5.007, 5.604], [0.704, 3.779, 6.323], [9.924, 8.769, 18.779], [4.824, 2.4, 18.779], [6.406, 6.312, 21.079], [9.906, 3.789, 20.889], [6.428, 3.615, 18.806], [8.155, 5.196, 21.371], [8.151, 9.076, 22.825], [8.195, 10.136, 19.229], [6.405, 3.787, 20.887], [8.112, 4.975, 19.221], [2.905, 6.311, 21.08], [9.995, 4.89, 17.367], [4.655, 5.197, 21.371], [1.154, 10.449, 21.357], [8.158, 6.637, 22.891], [2.583, 2.013, 17.77], [9.904, 1.068, 21.071], [2.908, 3.365, 14.496], [8.191, 7.639, 18.909], [8.614, 1.142, 15.518], [4.772, 4.952, 19.068], [4.652, 9.077, 22.829], [4.655, 6.636, 22.894], [10.037, 7.382, 17.184], [6.402, 9.04, 20.875], [4.653, 3.823, 22.84], [9.905, 6.314, 21.069], [4.653, 1.381, 22.886], [9.905, 9.043, 20.873], [6.406, 7.786, 22.462], [4.426, 6.32, 17.174], [4.569, 10.178, 19.194], [2.905, 9.037, 20.875], [8.347, 6.243, 17.383], [9.758, 3.592, 18.812], [2.696, 7.414, 17.177], [2.808, 4.946, 17.306], [1.154, 5.197, 21.37], [9.905, 7.784, 22.456], [1.156, 3.823, 22.842], [1.154, 1.38, 22.888], [10.275, 1.987, 17.858], [2.905, 7.786, 22.462], [2.904, 1.064, 21.07], [9.844, 10.035, 17.226], [4.504, 0.85, 17.403], [9.905, 2.53, 22.469], [6.404, 2.53, 22.467], [2.905, 10.034, 17.193], [1.145, 0.662, 17.19], [8.153, 3.823, 22.843], [3.762, 7.768, 12.806], [2.903, 3.787, 20.886], [4.613, 7.664, 18.798], [1.147, 10.139, 19.167], [4.653, 10.448, 21.355], [1.15, 6.636, 22.891], [6.404, 1.064, 21.073], [8.195, 0.784, 17.445], [3.081, 3.64, 18.762], [8.154, 1.381, 22.89], [2.87, 8.776, 18.765], [6.45, 7.021, 17.22], [7.297, 4.376, 16.973], [1.142, 7.518, 19.185], [1.153, 9.076, 22.828], [1.14, 6.168, 17.696], [8.154, 10.45, 21.356], [6.385, 10.16, 17.322], [2.078, 6.094, 14.163], [6.398, 8.677, 18.715], [2.904, 2.53, 22.465], [0.819, 1.039, 15.239], [6.269, 2.07, 16.643], [4.988, 4.32, 16.026], [7.295, 3.807, 14.22], [6.388, 3.547, 15.758], [8.944, 4.442, 14.187], [1.171, 4.625, 19.249], [2.156, 1.534, 12.59], [3.615, 6.311, 13.798], [3.915, 1.093, 15.404], [9.921, 3.221, 14.871], [3.298, 1.928, 14.005], [4.514, 6.688, 15.211], [9.654, 4.476, 12.554]]}, "structure_after_r2SCAN": {"cell_angstrom": [10.5, 10.5, 28.0], "elements": "O O Si O Si O O O O O Si Si O O O O O O O Si O O Si O O O O O Si O O O O Si O Si O Si O O Si O O O Si O O O Si O Si Si Si Si Si O O O O O O O O O Si Si Si Si O Si O Si Hf O O O Hf Hf O O O O O O Hf Hf O O O O O O O O O O O O O O O Hf Hf O O Hf Hf O O Hf Hf O O O Hf O O Hf Hf Hf O Hf O O O O O Hf O O Hf Hf O Hf O O O O Hf Hf O O Hf Hf O O O O V V O O V O O V O O", "tags": "00010011011110000011101100110101000001010110010010111111110011111000000011221221212122212111122122222211211112222122112211212112221121111212111211111111111111", "positions_angstrom": [[3.497, 2.172, 6.204], [4.709, 10.22, 8.531], [0.591, 2.062, 8.566], [7.426, 2.556, 9.211], [2.102, 1.363, 6.214], [1.678, 7.81, 5.106], [0.864, 2.109, 10.168], [2.997, 3.503, 10.897], [9.574, 1.588, 8.222], [8.708, 0.588, 10.463], [6.898, 3.992, 9.66], [9.308, 5.351, 11.272], [5.627, 3.892, 10.644], [1.025, 2.388, 5.548], [9.637, 4.157, 6.297], [4.038, 8.484, 5.758], [7.383, 0.137, 8.173], [5.687, 0.768, 6.364], [4.714, 8.336, 10.554], [4.225, 4.491, 11.158], [10.223, 6.051, 10.152], [10.448, 8.305, 8.839], [4.592, 1.005, 9.496], [8.076, 4.642, 10.537], [1.365, 6.654, 7.486], [8.922, 6.267, 7.917], [8.158, 7.682, 10.061], [2.302, 7.825, 9.763], [2.509, 8.99, 5.864], [8.699, 9.132, 12.216], [2.26, 10.498, 5.339], [3.162, 1.0, 10.188], [4.19, 7.248, 8.134], [8.236, 1.189, 9.041], [9.948, 6.637, 5.571], [6.011, 10.142, 7.505], [7.526, 5.428, 5.877], [3.827, 7.301, 9.698], [5.747, 3.474, 6.278], [5.082, 9.865, 12.686], [4.978, 2.168, 6.818], [8.779, 6.486, 12.299], [9.558, 5.207, 14.9], [4.911, 2.234, 8.461], [9.001, 5.64, 6.425], [6.493, 7.68, 12.239], [5.216, 6.1, 6.238], [1.629, 1.094, 7.762], [10.549, 1.067, 14.276], [0.963, 3.523, 7.926], [5.036, 8.365, 12.13], [9.417, 7.108, 9.189], [5.737, 0.804, 12.288], [2.263, 2.062, 11.016], [8.008, 7.78, 11.695], [3.95, 5.844, 10.339], [4.312, 4.832, 12.747], [8.995, 1.602, 18.388], [6.573, 4.87, 8.331], [2.074, 9.091, 7.416], [7.311, 0.83, 12.684], [5.704, 0.958, 10.671], [10.005, 0.782, 12.782], [4.864, 1.913, 13.085], [8.68, 0.233, 12.031], [6.244, 4.941, 6.724], [4.938, 7.596, 6.766], [1.471, 7.997, 8.412], [6.199, 8.6, 7.038], [1.042, 6.544, 5.887], [1.518, 5.007, 5.604], [0.704, 3.779, 6.323], [10.983, 7.933, 18.404], [5.883, 1.655, 18.28], [7.445, 5.487, 20.737], [10.945, 2.964, 20.547], [7.461, 2.848, 18.505], [9.195, 4.372, 21.029], [9.191, 8.251, 22.483], [9.245, 9.33, 18.9], [7.445, 2.962, 20.545], [9.16, 4.173, 18.862], [3.945, 5.486, 20.739], [10.939, 4.059, 16.941], [5.694, 4.372, 21.029], [2.193, 9.624, 21.015], [9.198, 5.812, 22.549], [3.516, 1.15, 17.712], [10.944, 0.243, 20.729], [2.978, 2.936, 14.759], [9.176, 6.87, 18.557], [9.379, 0.671, 15.296], [5.811, 4.177, 18.796], [5.692, 8.252, 22.487], [5.695, 5.811, 22.552], [10.97, 6.569, 16.81], [7.442, 8.215, 20.534], [5.693, 2.998, 22.498], [10.945, 5.489, 20.727], [5.692, 0.556, 22.544], [10.945, 8.218, 20.532], [7.445, 6.961, 22.12], [5.496, 5.579, 16.895], [5.583, 9.43, 18.841], [3.945, 8.212, 20.533], [9.295, 5.461, 17.06], [10.825, 2.814, 18.43], [3.799, 6.614, 16.942], [3.928, 4.155, 16.993], [2.193, 4.372, 21.028], [10.945, 6.96, 22.114], [2.195, 2.998, 22.5], [2.194, 0.555, 22.546], [11.298, 1.155, 17.508], [3.945, 6.961, 22.12], [3.944, 0.239, 20.728], [10.949, 9.232, 16.816], [5.409, 0.105, 17.02], [10.944, 1.705, 22.127], [7.444, 1.704, 22.126], [3.926, 9.172, 16.853], [2.224, -0.103, 16.709], [9.193, 2.998, 22.502], [3.904, 7.544, 12.979], [3.943, 2.962, 20.544], [5.686, 6.904, 18.506], [2.173, 9.33, 18.804], [5.693, 9.623, 21.013], [2.19, 5.811, 22.549], [7.444, 0.239, 20.731], [9.354, 0.013, 17.177], [4.096, 2.874, 18.446], [9.194, 0.556, 22.548], [3.873, 7.972, 18.464], [7.446, 6.367, 16.822], [7.991, 3.597, 16.631], [2.125, 6.674, 18.714], [2.193, 8.25, 22.486], [2.161, 5.369, 17.065], [9.194, 9.626, 21.014], [7.405, 9.557, 16.994], [2.599, 5.79, 14.945], [7.419, 7.985, 18.341], [3.944, 1.705, 22.123], [1.495, 0.492, 14.787], [6.613, 1.397, 15.776], [5.815, 3.89, 15.365], [8.042, 3.271, 13.773], [7.076, 2.914, 15.268], [9.625, 3.952, 13.836], [2.184, 3.818, 18.831], [2.181, 1.572, 12.539], [3.93, 6.064, 13.944], [4.001, 0.582, 15.298], [10.665, 2.728, 14.397], [3.313, 1.595, 14.052], [5.255, 6.262, 14.93], [10.155, 4.322, 12.204]]}, "run_times": ["melt and quench of 2 cells with the learned potential PET-MAD, 64 runs (158 atoms): 4,164 to 5,514 s each on 4 vCPUs (AMD EPYC).", "r²SCAN relaxation, 128 runs (158 atoms): 107 to 878 s each on 16 vCPUs (AMD EPYC, Intel Xeon).", "HSE06 single point, 4 runs (158 atoms): 490 to 1,251 s each on 16 vCPUs (AMD EPYC, Intel Xeon)."]}